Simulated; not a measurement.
{"formula": "Mn(NH3)2F2", "space_group": "C2/m", "property": "refractive index and optical absorption", "method": {"name": "r²SCAN+U+rVV10 by independent particles, moved to HSE06's gap, without excitons, local fields, phonons or spin–orbit coupling", "program": "dft", "known_error": "We have no test on magnets, and in our tests on 54 other crystals with direct gaps over 1.2 eV, it missed the refractive index measured below the gap by 3% on average."}, "notes": ["In a magnet one shift for all transitions is crude, and those within an ion's own shell, which colour many such crystals, are missing. Local fields would lower the index and the absorption most for light polarised perpendicular to its chains.", "The onsets share the error of HSE06's gap. We have no test on such salts of divalent manganese, and in our tests on ten ionic halides without moments, to which it gave 4 to 6 eV, HSE06 was 1.1 to 2.6 eV narrower than the measured band gap.", "The remaining notes are on the crystal's structure and ground state.", "In our tests on oxides of divalent Mn or Ni, the gap in r²SCAN with a U was mostly too narrow, by up to 1.8 eV.", "r²SCAN+U+rVV10 can choose the wrong magnetic order, or give one to a crystal that really has none."], "values": {"refractive_index_at_long_wavelengths": 1.53, "electronic_permittivity": 2.33, "refractive_index_at_589_nm": 1.54, "refractive_index_at_589_nm_by_polarisation": {"along b": 1.53, "at 15° from a": 1.54, "at 25° from c": 1.55}, "birefringence_at_long_wavelengths": 0.016, "birefringence_at_589_nm": 0.017, "abbe_number": 68, "onset_of_direct_absorption_at_1_per_μm_eV": 5.49, "onset_above_band_gap_eV": 1.11, "onset_of_direct_absorption_at_10_per_μm_eV": 7.94, "direct_absorption_at_589_nm_per_μm": 0, "efficiency_of_an_ideal_solar_cell_0.5_μm_thick_by_direct_absorption_percent": 0.0}, "structure": {"cell": {"a": 7.787, "b": 7.002, "c": 3.332, "beta": 99.67}, "sites": [["Mn", "2a", 0, 0, 0], ["N", "4i", 0.289, 0, 0.0699], ["H", "4i", 0.316, 0, 0.7826], ["H", "8j", 0.1479, 0.3831, 0.7912], ["F", "4h", 0, 0.1979, 0.5]], "relaxed_in": "r²SCAN+U+rVV10 (U = 1.7 eV on Mn)", "starting_structure": "a guess, made by putting other elements into another crystal's structure, and relaxing or resizing it with learned potentials"}, "ground_state": {"method": "r²SCAN+U+rVV10", "program": "dft", "energy_above_hull_meV_per_atom": 0, "magnetic_order": "antiferromagnetic"}, "notes_on_the_results": {"notes": ["Every transition is moved up by 1.17 eV, which makes the least direct gap 4.89 eV, as in HSE06. The band gap in HSE06 is 4.37 eV, and without phonons nothing is absorbed between the two.", "The transition across r²SCAN+U+rVV10's least direct gap is forbidden or nearly so: its Kane energy 2|p|²/m is under 0.01 eV. The first transition at that point whose mean Kane energy is 1 eV or more lies 2.13 eV higher.", "Direct absorption that is under 1 per μm, but can still matter in a thick piece, begins at the least direct gap of 4.89 eV.", "Some polarisation reaches 1 per μm at 5.38 eV, and at 5.61 eV all of them do, a spread of 0.23 eV. The first polarisation lies at 12° from a and the last along b, 90° apart.", "Up to 12 eV, the mean ε₂, smoothed by 0.1 eV, has a peak of 2.1 at 11.6 eV."]}, "run_times": {"this_property": ["HSE06 single point with band energies (22 atoms, 45 k-points, bands at 7 k-points, spin-polarised): 48 s on 16 vCPUs (Intel Xeon).", "r²SCAN+U+rVV10 single point with independent-particle optics (22 atoms, 216 k-points, 108-point k-mesh for the optics, 104 bands, k·p interpolation between the k-points, spin-polarised): 86 s on 16 vCPUs (Intel Xeon).", "r²SCAN+U+rVV10 single point with independent-particle optics (22 atoms, 216 k-points, 1 k-point for the optics, 42 empty bands, spin-polarised): 20 s on 16 vCPUs (Intel Xeon).", "Together these used 41 vCPU-minutes."]}}